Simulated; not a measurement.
{"material": "amorphous SiO₂/largely crystalline HfO₂ with an oxide layer of 75% P and 25% In", "family": "dipole layers between amorphous silica and largely crystalline hafnia", "design": {"dopant": "P", "codopant": "In", "share": 25}, "added_cations_1e14_per_cm2": {"In": 1.81, "P": 5.44}, "method": "Learned potentials made this structure. NEP89 quenched the two films, and PET-MAD relaxed them, and then, with every mass set to 25 u, melted the middle of the stack at 5000 K, held it at 3200 K for 4.5 ps, cooled it to 1400 K in 9 ps and then to 100 K, and relaxed it. r²SCAN at 500 eV (PAW, Γ point, dipole correction) then relaxed it for up to 12 steps, towards 0.12 eV/Å. Atoms tagged 0 stayed where the potentials put them, and those tagged 2 moved as one body. The undoped stacks' and crystalline oxides' values were calculated beforehand in the DFT code, with the same PAW files. A threshold shift is the vacuum step of a blank, which is the same stack with a layer of HfO₂, less this stack's. In trials with P alone, no chain of bonds joined the silica to the hafnia in 3 of 16 cells. The shift of such a cell is that of two separate faces with the oxide between them, and not of a bonded gate stack.", "check_against_measurements": "This method missed its check: for six elements, differences between mean shifts were 0.32 V off, where 0.25 was allowed and predicting no change gives 0.44. That supports a large change's direction, and not its size. The other quantities are unchecked. No measured shift was compared for In. No measured shift was compared for P.", "limits": "There is no silicon channel, gate metal or fixed charge, and the layer was put at the interface by hand. The potentials have no explicit long-range electrostatics. PET-MAD's energies favour large dipoles more than r²SCAN's do, so it probably exaggerates differences between layers. The slab's free faces can set its gap. The melt's height is fixed by an assumed volume for each oxide, which the added thickness mostly repeats.", "note": "This is one small glass. Its step scatters from glass to glass by 0.6 to 1.2 V, depending on the layer, so only the mean of many is a prediction. A state's shares are as the DFT code divides it among the atoms, and another division would give other shares.", "zero_of_the_shifts": "The blank only adds HfO₂ to HfO₂, which should shift nothing, yet its vacuum step lies 0.26 ± 0.05 V from that of the stack with no layer, for an unknown cause. So the zero of these shifts is unsure by about that much, and those from the blank were mostly more negative than the measured ones.", "threshold_shift_of_all_cells_V": {"mean": -0.354, "standard_error": 0.098, "cells": 124, "mean_from_the_stack_with_no_layer": -0.081}, "r2SCAN": {"vacuum_step_hafnia_less_silica_eV": -1.385, "slab_gap_eV": 3.924, "highest_filled_state_shares": {"O": 0.93, "Si": 0.0, "Hf": 0.01, "P": 0.05, "In": 0.01}, "lowest_empty_state_shares": {"O": 0.5, "Si": 0.01, "Hf": 0.21, "P": 0.03, "In": 0.25}, "threshold_shift_V": -0.26, "largest_force_left_eV_per_angstrom": 0.061, "dopants": {"In": {"effective_coordination_number": 4.49, "oxygen_bond_angstrom": 2.094, "share_of_its_oxygens_on_Si": 0.3, "share_of_its_oxygens_on_Hf": 0.2}, "P": {"effective_coordination_number": 3.86, "oxygen_bond_angstrom": 1.534, "share_of_its_oxygens_on_Si": 0.1, "share_of_its_oxygens_on_Hf": 0.48}}, "Si_O_Si_bridges": 46, "oxygens_on_one_Si": 4, "O_O_bonds": 0}, "structure_from_the_learned_potentials": {"cell_angstrom": [10.5, 10.5, 30.0], "elements": "O O O O O O Si Si Si O O O Si O Si Si Si Si O O O O O Si O O O Si O O Si O O O Si O O O Si O O Si O O O O O Si Si O Si O O O O O Si O O Si O Si O Si Si Si O O Si O O O O Hf Hf O Hf Hf O O Hf O O O Hf O O O O O O O Hf O Hf O O O O O Hf Hf O O O Hf Hf Hf O Hf O Hf O O O Hf O Hf O O O O O Hf O O O O O Hf O O Hf O Hf O O O Hf O O Hf Hf O O O O O P O O P O In O O P O O O O O O P In O O P P O", "tags": "11001100000011010001100001110101101101101100000100001011100001010101011112222112122221212122212121222122211211112112121221211112221211111111221211111111111111111111111111", "positions_angstrom": [[0.773, 5.269, 12.024], [2.934, 5.434, 10.487], [2.245, 6.961, 5.944], [9.739, 0.756, 5.158], [1.571, 1.114, 11.034], [5.968, 9.968, 10.496], [4.377, 3.445, 6.726], [8.325, 4.834, 6.506], [2.793, 5.748, 6.873], [3.972, 4.904, 6.093], [1.731, 2.239, 8.796], [9.006, 8.667, 5.485], [6.1, 9.405, 12.005], [4.588, 9.066, 12.523], [6.05, 4.673, 8.734], [8.458, 0.949, 12.379], [5.438, 9.182, 6.562], [8.047, 7.608, 6.282], [8.058, 1.578, 6.928], [3.732, 2.555, 10.969], [3.711, 7.904, 10.418], [2.16, 9.079, 7.695], [0.265, 2.458, 6.734], [9.608, 6.411, 8.517], [4.755, 3.789, 8.286], [7.141, 3.944, 9.67], [2.819, 6.926, 12.662], [0.769, 10.231, 11.241], [3.973, 8.956, 5.886], [8.648, 4.367, 11.816], [6.451, 1.424, 6.806], [7.984, 1.952, 11.162], [3.343, 4.331, 12.775], [10.213, 9.863, 7.365], [9.708, 5.569, 11.625], [8.81, 8.72, 14.191], [1.187, 9.284, 5.287], [5.447, 5.966, 9.532], [4.449, 3.173, 12.332], [9.506, 5.06, 7.619], [9.555, 6.1, 10.101], [2.43, 5.462, 12.035], [5.422, 9.258, 8.205], [1.712, 4.614, 7.344], [3.032, 2.526, 6.612], [6.487, 8.022, 6.156], [5.645, 2.652, 6.094], [3.888, 6.467, 9.676], [9.346, 2.083, 6.068], [3.34, 6.514, 8.185], [2.411, 8.58, 6.159], [6.914, 4.845, 7.353], [7.079, 0.029, 12.636], [8.411, 7.38, 7.891], [0.476, 9.507, 9.814], [9.82, 0.102, 11.953], [2.714, 1.673, 10.035], [0.404, 7.352, 8.288], [8.251, 6.157, 5.569], [1.647, 2.975, 7.366], [6.047, 0.08, 6.002], [3.221, 8.339, 11.934], [5.942, 1.275, 8.339], [7.418, 3.478, 11.188], [10.173, 9.781, 5.744], [5.235, 0.041, 9.166], [8.738, 3.546, 5.584], [3.7, 0.499, 9.452], [0.667, 8.96, 8.309], [5.976, 3.718, 11.93], [1.864, 9.244, 11.982], [4.786, 2.205, 13.577], [5.267, 6.897, 20.268], [2.029, 4.438, 23.31], [9.026, 4.431, 23.316], [0.277, 0.296, 23.018], [0.282, 7.021, 24.411], [7.14, 7.829, 20.702], [5.462, 9.292, 21.216], [7.28, 5.547, 23.031], [9.029, 0.129, 19.526], [7.28, 0.298, 23.025], [5.531, 5.877, 24.842], [0.261, 3.018, 22.827], [3.778, 1.768, 24.411], [8.991, 6.928, 20.942], [2.027, 0.628, 24.828], [8.363, 9.971, 17.131], [5.526, 3.066, 24.796], [3.828, 9.512, 19.322], [2.037, 8.321, 24.774], [3.796, 8.27, 22.823], [0.273, 1.769, 24.41], [3.102, 10.275, 15.076], [3.787, 7.023, 24.411], [3.774, 4.529, 19.263], [9.033, 8.318, 24.788], [0.381, 4.08, 19.306], [2.033, 5.881, 24.834], [2.021, 3.068, 24.777], [5.532, 9.683, 23.307], [0.212, 8.031, 20.68], [9.029, 0.623, 24.836], [3.782, 0.298, 23.016], [5.537, 8.319, 24.786], [7.201, 2.836, 20.789], [5.476, 0.087, 19.514], [5.532, 4.432, 23.319], [2.018, 10.314, 17.411], [3.865, 2.959, 20.661], [2.087, 4.168, 21.191], [5.523, 5.539, 18.705], [5.524, 0.623, 24.834], [3.884, 1.523, 19.144], [1.966, 6.846, 21.048], [7.276, 1.769, 24.418], [5.667, 1.572, 20.905], [9.028, 9.682, 23.309], [7.534, 1.619, 18.788], [9.035, 5.876, 24.84], [3.786, 3.019, 22.83], [0.215, 6.6, 19.135], [3.784, 5.545, 23.026], [2.207, 0.336, 19.379], [8.936, 1.666, 20.927], [5.612, 4.148, 21.199], [7.366, 6.289, 19.191], [9.02, 3.066, 24.794], [7.274, 3.016, 22.833], [2.03, 9.687, 23.303], [9.241, 9.513, 21.2], [0.278, 5.544, 23.025], [3.642, 8.086, 20.725], [1.908, 9.454, 21.002], [0.316, 2.66, 20.721], [8.883, 4.218, 21.067], [2.127, 1.725, 20.911], [7.287, 9.42, 19.523], [1.91, 5.432, 19.536], [2.006, 5.89, 17.163], [0.276, 8.268, 22.825], [7.284, 7.023, 24.418], [9.173, 5.38, 19.431], [7.286, 8.267, 22.828], [3.1, 8.205, 16.495], [7.416, 6.666, 14.51], [5.852, 10.23, 17.525], [10.338, 9.129, 18.914], [7.482, 6.776, 16.109], [8.454, 1.806, 13.738], [0.289, 1.184, 19.252], [2.296, 9.594, 16.076], [6.957, 2.548, 16.453], [6.534, 1.707, 14.482], [4.503, 6.377, 17.195], [6.671, 10.276, 15.218], [7.392, 2.893, 17.836], [6.76, 5.621, 16.698], [2.935, 7.254, 18.865], [6.291, 3.598, 18.732], [9.146, 6.751, 12.647], [7.016, 8.023, 12.395], [8.61, 3.783, 18.036], [3.082, 6.919, 17.347], [9.997, 8.621, 16.915], [8.926, 6.881, 16.598], [6.735, 8.132, 16.49], [6.922, 9.736, 16.585], [8.154, 7.655, 13.428], [0.937, 9.01, 15.599]]}, "structure_after_r2SCAN": {"cell_angstrom": [10.5, 10.5, 30.0], "elements": "O O O O O O Si Si Si O O O Si O Si Si Si Si O O O O O Si O O O Si O O Si O O O Si O O O Si O O Si O O O O O Si Si O Si O O O O O Si O O Si O Si O Si Si Si O O Si O O O O Hf Hf O Hf Hf O O Hf O O O Hf O O O O O O O Hf O Hf O O O O O Hf Hf O O O Hf Hf Hf O Hf O Hf O O O Hf O Hf O O O O O Hf O O O O O Hf O O Hf O Hf O O O Hf O O Hf Hf O O O O O P O O P O In O O P O O O O O O P In O O P P O", "tags": "11001100000011010001100001110101101101101100000100001011100001010101011112222112122221212122212121222122211211112112121221211112221211111111221211111111111111111111111111", "positions_angstrom": [[0.741, 5.269, 12.02], [2.896, 5.441, 10.476], [2.245, 6.961, 5.944], [9.739, 0.756, 5.158], [1.607, 1.097, 11.04], [5.904, 9.99, 10.478], [4.377, 3.445, 6.726], [8.325, 4.834, 6.506], [2.793, 5.748, 6.873], [3.972, 4.904, 6.093], [1.731, 2.239, 8.796], [9.006, 8.667, 5.485], [6.061, 9.343, 11.936], [4.569, 9.043, 12.514], [6.05, 4.673, 8.734], [8.469, 0.893, 12.342], [5.438, 9.182, 6.562], [8.047, 7.608, 6.282], [8.058, 1.578, 6.928], [3.71, 2.645, 10.804], [3.721, 7.883, 10.425], [2.16, 9.079, 7.695], [0.265, 2.458, 6.734], [9.608, 6.411, 8.517], [4.755, 3.789, 8.286], [7.123, 3.919, 9.67], [2.809, 6.899, 12.666], [0.789, 10.222, 11.23], [3.973, 8.956, 5.886], [8.63, 4.33, 11.807], [6.451, 1.424, 6.806], [7.978, 1.921, 11.152], [3.318, 4.3, 12.733], [10.213, 9.863, 7.365], [9.68, 5.538, 11.613], [8.388, 8.484, 14.27], [1.187, 9.284, 5.287], [5.439, 5.95, 9.549], [4.384, 3.138, 12.217], [9.506, 5.06, 7.619], [9.532, 6.097, 10.101], [2.402, 5.449, 12.025], [5.422, 9.258, 8.205], [1.712, 4.614, 7.344], [3.032, 2.526, 6.612], [6.487, 8.022, 6.156], [5.645, 2.652, 6.094], [3.879, 6.454, 9.676], [9.346, 2.083, 6.068], [3.34, 6.514, 8.185], [2.411, 8.58, 6.159], [6.914, 4.845, 7.353], [7.151, -0.117, 12.526], [8.411, 7.38, 7.891], [0.458, 9.532, 9.797], [9.851, 0.087, 11.958], [2.703, 1.665, 9.996], [0.404, 7.352, 8.288], [8.251, 6.157, 5.569], [1.647, 2.975, 7.366], [6.047, 0.08, 6.002], [3.206, 8.312, 11.936], [5.942, 1.275, 8.339], [7.399, 3.442, 11.183], [10.173, 9.781, 5.744], [5.204, 0.048, 9.139], [8.738, 3.546, 5.584], [3.669, 0.486, 9.413], [0.667, 8.96, 8.309], [5.958, 3.663, 11.938], [1.843, 9.187, 11.924], [4.603, 1.986, 13.3], [4.495, 6.725, 19.847], [1.286, 4.281, 22.836], [8.283, 4.275, 22.843], [-0.466, 0.14, 22.545], [-0.46, 6.865, 23.938], [6.381, 7.636, 20.26], [4.72, 9.131, 20.751], [6.538, 5.39, 22.558], [8.318, -0.063, 19.043], [6.538, 0.141, 22.552], [4.789, 5.721, 24.369], [-0.481, 2.861, 22.354], [3.036, 1.612, 23.938], [8.262, 6.787, 20.46], [1.284, 0.472, 24.355], [7.652, 9.749, 16.755], [4.783, 2.909, 24.322], [3.098, 9.364, 18.863], [1.295, 8.165, 24.301], [3.054, 8.114, 22.349], [-0.469, 1.613, 23.937], [2.498, 10.081, 14.602], [3.044, 6.867, 23.937], [3.01, 4.322, 18.797], [8.29, 8.162, 24.315], [-0.345, 3.94, 18.846], [1.29, 5.725, 24.361], [1.278, 2.911, 24.304], [4.79, 9.526, 22.833], [-0.504, 7.883, 20.209], [8.286, 0.467, 24.362], [3.039, 0.141, 22.543], [4.794, 8.163, 24.312], [6.48, 2.672, 20.332], [4.754, -0.083, 19.061], [4.789, 4.276, 22.845], [1.364, 10.179, 16.914], [3.121, 2.77, 20.194], [1.344, 4.009, 20.728], [4.768, 5.312, 18.342], [4.781, 0.466, 24.36], [3.159, 1.354, 18.683], [1.242, 6.687, 20.599], [6.534, 1.613, 23.945], [4.938, 1.415, 20.454], [8.285, 9.526, 22.836], [6.75, 1.376, 18.343], [8.293, 5.719, 24.366], [3.044, 2.862, 22.356], [-0.489, 6.451, 18.692], [3.042, 5.389, 22.553], [1.468, 0.178, 18.895], [8.198, 1.504, 20.437], [4.873, 4.012, 20.705], [6.593, 6.071, 18.807], [8.277, 2.91, 24.32], [6.532, 2.86, 22.36], [1.288, 9.53, 22.829], [8.548, 9.372, 20.725], [-0.464, 5.387, 22.552], [2.894, 7.937, 20.26], [1.169, 9.304, 20.535], [-0.435, 2.505, 20.24], [8.155, 4.066, 20.611], [1.382, 1.567, 20.429], [6.562, 9.219, 19.102], [1.179, 5.273, 19.079], [1.32, 5.762, 16.66], [-0.466, 8.112, 22.352], [6.542, 6.866, 23.944], [8.452, 5.255, 18.968], [6.544, 8.111, 22.354], [2.504, 8.061, 16.078], [7.083, 6.375, 14.223], [5.123, 9.936, 17.079], [9.667, 8.98, 18.421], [6.876, 6.5, 15.827], [8.349, 1.683, 13.735], [-0.446, 1.041, 18.771], [1.685, 9.421, 15.613], [6.302, 2.393, 16.053], [6.34, 1.496, 14.185], [3.826, 6.196, 16.819], [6.044, 10.025, 14.802], [6.668, 2.687, 17.456], [6.077, 5.35, 16.292], [2.196, 7.103, 18.412], [5.531, 3.373, 18.294], [9.066, 6.705, 12.636], [6.919, 7.901, 12.216], [7.882, 3.549, 17.724], [2.409, 6.762, 16.903], [9.332, 8.451, 16.386], [8.246, 6.63, 16.498], [6.088, 7.864, 16.043], [6.232, 9.472, 16.177], [7.908, 7.445, 13.336], [0.353, 8.795, 15.134]]}, "run_times": ["melt and quench of 2 cells with the learned potential PET-MAD, 64 runs (170 atoms): 2,141 to 4,055 s each on 4 vCPUs (AMD EPYC, Intel Xeon).", "r²SCAN relaxation, 128 runs (170 atoms): 120 to 1,456 s each on 16 vCPUs (AMD EPYC, Intel Xeon).", "HSE06 single point, 4 runs (170 atoms): 403 to 1,291 s each on 16 vCPUs (AMD EPYC, Intel Xeon)."]}